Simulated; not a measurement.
{"formula": "MgGa2SiAs4", "space_group": "I-42m", "property": "lattice thermal conductivity", "of": {"temperature_K": 600}, "method": {"name": "the phonons' Boltzmann equation with three-phonon, four-phonon and isotope scattering, and wave-like tunnelling between branches, on forces from r²SCAN", "program": "The DFT code, phono3py 4.13 and FourPhonon 1.3, with our own scripts for the force constants", "known_error": "In our test of r²SCAN near 300 K on 44 crystals that are bonded in three dimensions, it lay typically 13% above single crystals' measured values and 50% above polycrystals', and one in ten was off by a factor of 2."}, "notes": ["The crystal is taken as perfectly ordered, and any mixing of its elements on one kind of site, as in a solid solution, would usually lower the conductivity, and greatly if their masses differ widely.", "The conductivity is a mean over directions, for the perfect lattice as it is at 0 K, whether or not that survives to this temperature.", "The force constants were fitted to the forces in 140 randomly displaced supercells, with Born charges found by perturbation theory with r²SCAN.", "The strongest bonds set the cubic forces' share, which says little of a loosely held atom.", "The carriers' medians are weighted by the heat that each mode carries, and that of the free path needn't be the product of the other two. These medians follow whichever modes still carry the heat, so more scattering can raise them.", "Branches are counted from the lowest at each wavevector.", "The phonons' mesh has 1,210 wavevectors, and a listed mode's share of the heat is that of all its equivalent wavevectors together. The modes nearest Γ also stand for the longer waves that the mesh misses, so their shares, and those of the lowest frequencies, depend on the mesh. The four-phonon rates are sampled at random, so the lifetime and share of a mode that is scattered mostly that way can be far off.", "Tunnelling between branches is in the conductivity, and is left out of the shares of the heat and of the medians.", "The grains' walls are taken to scatter every phonon. The values by axis within one grain have the bulk crystal's tunnelling.", "Wavevectors q are in the reciprocal axes of the conventional cell.", "The remaining notes are on the crystal's structure and ground state.", "The gap in r²SCAN is typically 20 to 30% too narrow, by our tests."], "values": {"conductivity_W_per_m_K": 9.5, "conductivity_by_axis_W_per_m_K": {"a": 9.6, "b": 9.6, "c": 9.3}, "isotopically_pure_conductivity_W_per_m_K": 9.5, "conductivity_in_100_nm_grains_W_per_m_K": 4.7, "conductivity_by_axis_within_one_100_nm_grain_W_per_m_K": {"a": 4.9, "b": 4.9, "c": 4.4}, "frequency_below_which_heat_is_carried_in_100_nm_grains_cm-1": {"50%": 65, "90%": 151}, "percent_of_heat_by_the_lowest_three_branches_in_100_nm_grains": 62, "lattice_thermal_diffusivity_mm2_per_s": 5.4, "isochoric_heat_capacity_MJ_per_m3_K": 1.75, "heat_carriers": {"median_free_path_nm": 110, "median_speed_km_per_s": 2.6, "median_lifetime_ps": 41, "percent_of_heat_capacity_that_carries_half_the_heat": 0.86}, "frequency_below_which_heat_is_carried_cm-1": {"50%": 47, "90%": 109}, "percent_of_heat_by_frequency_cm-1": {"0 to 20": 11, "20 to 40": 30, "40 to 60": 26, "60 to 80": 14, "80 to 100": 7, "100 to 120": 5, "120 to 140": 2, "140 to 160": 2, "over 160": 4}, "percent_of_heat_by_branch": {"1": 31, "2": 26, "3": 22, "4": 2, "5": 3, "6": 3, "7 to 24": 13}, "modes_that_carry_the_most_heat": [{"branch": 3, "at": "q = (1/11, 0, 0)", "equivalent_wavevectors": 4, "frequency_cm-1": 26, "speed_km_per_s": 4.8, "lifetime_ps": 150, "percent_of_heat": 4.8}, {"branch": 3, "at": "q = (1/11, 0, 1/5)", "equivalent_wavevectors": 8, "frequency_cm-1": 42, "speed_km_per_s": 5.0, "lifetime_ps": 60, "percent_of_heat": 3.9}, {"branch": 1, "at": "q = (1/11, 0, 1/5)", "equivalent_wavevectors": 8, "frequency_cm-1": 19, "speed_km_per_s": 2.3, "lifetime_ps": 190, "percent_of_heat": 2.6}, {"branch": 2, "at": "q = (1/11, 0, 0)", "equivalent_wavevectors": 4, "frequency_cm-1": 18, "speed_km_per_s": 3.3, "lifetime_ps": 170, "percent_of_heat": 2.4}, {"branch": 3, "at": "q = (0, 0, 1/5)", "equivalent_wavevectors": 2, "frequency_cm-1": 28, "speed_km_per_s": 4.7, "lifetime_ps": 120, "percent_of_heat": 2.2}, {"branch": 1, "at": "q = (2/11, 1/11, 1/5)", "equivalent_wavevectors": 16, "frequency_cm-1": 35, "speed_km_per_s": 2.7, "lifetime_ps": 72, "percent_of_heat": 2.1}, {"branch": 2, "at": "q = (1/11, 0, 1/5)", "equivalent_wavevectors": 8, "frequency_cm-1": 27, "speed_km_per_s": 3.2, "lifetime_ps": 76, "percent_of_heat": 2.1}, {"branch": 3, "at": "q = (1/11, 1/11, 0)", "equivalent_wavevectors": 4, "frequency_cm-1": 39, "speed_km_per_s": 5.0, "lifetime_ps": 67, "percent_of_heat": 2.0}], "heat_capacity_weighted_anharmonic_linewidth_percent_of_frequency": 1.3, "cubic_forces_at_classical_thermal_displacements_percent_of_harmonic": 24, "four_phonon_percent_of_heat_carrying_phonons_scattering": 16, "tunnelling_percent_of_conductivity": 1}, "structure": {"cell": {"a": 5.769, "c": 11.111}, "sites": [["Mg", "2a", 0, 0, 0], ["Ga", "4d", 0, 0.5, 0.25], ["Si", "2b", 0, 0, 0.5], ["As", "8i", 0.2341, 0.2341, 0.3751]], "relaxed_in": "r²SCAN", "starting_structure": "a calculated one from the Alexandria database"}, "ground_state": {"method": "r²SCAN", "program": "dft", "energy_above_hull_meV_per_atom": 14, "magnetic_order": "none"}, "notes_on_the_results": {"notes": ["The conductivity would be 21% higher without four-phonon scattering, and 1% lower in the relaxation-time approximation.", "Our own correction for the longest sound waves, which phono3py's mesh samples poorly, gives 12% of the conductivity.", "By the fitted force constants, the lowest optical mode at Γ is 83 cm⁻¹, moving the atoms mostly perpendicular to c, with 62% of its kinetic energy on As, 23% on Ga and 13% on Mg; and the lowest mode of the waves that double the cell, at q = (1/2, 1/2, 0), is 60 cm⁻¹, moving the atoms mostly perpendicular to c, with 51% of its kinetic energy on Ga and 49% on As.", "A separate calculation of its harmonic spectrum, by frozen waves, found no imaginary mode at its own wavevectors."]}, "run_times": {"this_property": ["Drawing of randomly displaced supercells: 1 s on 4 vCPUs (AMD EPYC).", "r²SCAN single point, 80 runs: from 10 s (40 atoms, 2×2×2 k-mesh) to 21 s (40 atoms, 12 k-points) on 16 vCPUs (AMD EPYC), summing to 18 min.", "r²SCAN single point, 64 runs: from 16 s (24 atoms, 12 k-points) to 73 s (32 atoms, 9 k-points) on 4 vCPUs, summing to 30 min.", "r²SCAN DFPT permittivity and Born charges with their ground state (8 atoms, 147 k-points, 8×8×8 k-mesh for the density and further k-points of its own for the field's response): 35 s on 16 vCPUs (AMD EPYC).", "phono3py and FourPhonon, phonon Boltzmann transport with three-phonon scattering and randomly sampled four-phonon processes, after a fit of force constants to given forces (8 atoms, 1,210 three-phonon q-points): 2.9 min on 16 vCPUs (Intel Xeon).", "Together these used 7.8 vCPU-hours."]}}